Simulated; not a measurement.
{"formula": "SrMoO4", "space_group": "I4_1/a", "property": "point defect", "of": {"defect": "Li on Sr's site"}, "method": {"name": "r²SCAN supercell at one k-point, searched from several starting structures in PBEsol, corrected for its size, and set against HSE06's band edges", "program": "VASP 6.6.1, with our DFT code for the band edges and the permittivity, and pydefect 0.10.1 for the correction", "known_error": "Twenty-four acceptors' levels were 0.26 eV from measured ones on average, and mostly too deep, and localised holes were up to 0.8 eV too deep; formation energies were 0.5 eV off for Schottky and Frenkel pairs, nearly all in halides, and a like calculation of neutral oxygen vacancies was 0.8 eV off."}, "notes": ["Charges from +1 to −1 were calculated, in a supercell of 60 atoms whose images lie 10.4 Å apart. There, at one mean-value k-point, away from Γ, VASP relaxed eight defect structures with PBEsol, and then, with r²SCAN, the best at each charge that the defect held. A relaxation stops, often at its first step in the second functional, once it is predicted to gain under 4 meV more in the first or 8 meV in the second, and that gain is counted. One that runs out of steps may have up to 50 meV left. The size correction (after Kumagai and Oba) uses a static permittivity of 7.9 to 9.9 by axis.", "The remaining notes are on the crystal's structure and ground state.", "In a wide-gap oxide of Ti, V, Nb, Ta, Mo or W, the gap in r²SCAN is typically 0 to 15% below the measured edge of absorption, by our tests."], "caution": "Some of these results are doubtful; see the notes after them.", "structure": {"origin_choice": 2, "cell": {"a": 5.411, "c": 11.984}, "sites": [["Sr", "4a", 0, 0.25, 0.125], ["Mo", "4b", 0, 0.25, 0.625], ["O", "16f", 0.1379, 0.0137, 0.7065]], "relaxed_in": "r²SCAN", "starting_structure": "a measured one from the Crystallography Open Database"}, "values": {"host_band_gap_eV": 5.25, "stable_charges": [1, 0, -1], "transition_levels": [{"charges": "+1/0", "above_valence_band_eV": null, "below_conduction_band_eV": null}, {"charges": "0/-1", "above_valence_band_eV": 1.1, "below_conduction_band_eV": 4.15, "kind": "hole localised at the defect"}], "formation_energy_with_fermi_level_at_valence_band_top_eV": {"+1": 1.6, "0": 2.46, "-1": 3.55}, "formation_energy_with_fermi_level_in_mid_gap_eV": 0.93, "growth_for_these_energies": {"favours_the_defect": "most", "chemical_potentials_from_elements_at_0_K_eV": {"Li": -3.44, "Sr": -7.25}, "in_equilibrium_with": ["O₂ gas at 1000 K and 1 bar", "solid MoO₃ from the Materials Project", "solid Li₂MoO₄ from the Materials Project"]}, "unpaired_electrons": {"+1": 0, "0": 1, "-1": 0}, "capture_of_a_carrier": {"charge_before": 0, "captures": "electron", "zero_phonon_line_eV": 4.15, "relaxation_energy_eV": 1.29, "mean_phonon_energy_meV": 63, "huang_rhys_factor": 20.6, "classical_barrier_to_nonradiative_capture_eV": 1.59, "emission_peak_if_radiative_eV": 2.86, "emission_width_at_300_K_eV": 0.73}}, "ground_state": {"method": "r²SCAN", "program": "our DFT code", "energy_above_hull_meV_per_atom": 0, "magnetic_order": "none"}, "notes_on_the_results": {"notes": ["Aligned by the mean electrostatic potential, HSE06's valence-band top lies 0.71 eV below r²SCAN's, and its conduction-band bottom 0.38 eV above r²SCAN's, whose gap is 4.15 eV with the supercell's settings. Unless it is said below, a deep level stays put while those edges move, so its depth changes by that edge's shift.", "The level (+1/0) isn't settled, since if the localised hole comes out too deep, it comes out too near the valence band. The crossing (+1/−1) doesn't depend on that, and lies 0.98 eV above the valence-band top. At the level (0/−1) the hole is localised on a pair of O that were 2.95 Å apart. Its energy is taken from the orbital that it empties, in the distorted cell with that orbital filled, since r²SCAN would spread it out, and moves with the valence-band top from r²SCAN to HSE06.", "At a charge of −1, it has 3 O at 1.98 to 2.06 Å, where Sr had 8 O at 2.58 to 2.61 Å, and lies 0.9 Å off the site. At a charge of +1, it has 4 O at 1.99 to 2.62 Å, where Sr had 8 O at 2.58 to 2.61 Å, and lies 0.8 Å off the site, and one O atom has moved 1.1 Å off its site. At a charge of 0 the defect has the localised hole. It is shared by two O, which close from 2.95 to 2.35 Å and hold 43% and 36% of its orbital.", "At a charge of 0 the defect can capture an electron from the conduction-band bottom, which frees 4.15 eV. The atoms then move, by 3.8 amu^½ Å in mass-weighted distance, and give 1.29 eV to phonons, so the emission peaks at 2.86 eV. Of that relaxation, 0.35 eV is the correction for the cell's size, mostly for the ions' polarisation beyond it. The motion and its forces are only those within the cell. By the forces that set off that motion, the phonons' mean energy is 63 meV, and so the Huang–Rhys factor is 21. That makes the band 0.67 eV wide at half its height in the cold, and 0.73 eV at 300 K. The two states' parabolas cross 1.6 eV up, which is the classical barrier to capture without light. Any error in HSE06's gap passes into these energies. Stiff modes rule the phonons' mean energy, so the Huang–Rhys factor is a lower bound. The electron is taken from its band's edge, though by this method it first traps itself in this crystal, by 0.76 eV, which would lower the zero-phonon line by as much. In our tests in GaN, this method's emission peaks were 0.15 to 0.9 eV too low.", "By this method a hole also traps itself in the perfect crystal, by 0.53 eV, so no more than the rest of its depth binds it to the defect.", "These numbers aren't settled, and are only for information. Counted from the valence-band top, the runs put the level (+1/0) at 0.85 eV.", "O₂ is taken as no richer than at 1000 K and 1 bar, and all else is at 0 K. With the Fermi level less than 1.69 eV below the conduction-band bottom its energy is below zero, so it would form until it had pushed the Fermi level back.", "The charge 0 is stable by only 0.12 eV, which is within this method's error, so it may not be stable at all. Places off the site weren't searched at a charge of −1, and so small an ion may lie lower at one. This Li has no valence electron left to give once the defect's charge is −1, so at +1 the further holes are on the host's atoms, some of which may have formed a new bond. Only the nearest neighbours are listed, so longer bonds may be left out. In such a compound of Mo, HSE06's gap may be too wide as well as too narrow, and the levels' depths err with it. The edges' error also passes into the formation energies of charged states, and of those with a shallow or localised carrier.", "The remaining notes are on the crystal's structure and ground state.", "Learned potentials relaxed some other structures of this formula and put them higher, and DFT didn't calculate them, so one may still be lower."]}, "run_times": {"this_property": ["Our DFT code, r²SCAN single point (12 atoms, 75 k-points): 3 s on 4 vCPUs (AMD EPYC).", "Our DFT code, HSE06 single point with band energies (12 atoms, 32 k-points, bands at 1 k-point): 15 s on 16 vCPUs (AMD EPYC).", "Our DFT code, r²SCAN single point with band energies (12 atoms, 128 k-points, bands at 4 k-points): 11 s on 4 vCPUs (AMD EPYC).", "Our DFT code, r²SCAN DFPT Γ-point phonons, permittivity and Born charges with their ground state (12 atoms, 75 k-points, 75-point k-mesh for the density and further k-points of its own for the field's response): 11 s on 16 vCPUs (AMD EPYC).", "pydefect, finite-size charge corrections, 16 runs: 2 to 3 s each on 4 vCPUs (Intel Xeon), summing to 34 s.", "Its runs, timed or not, include those on the perfect crystal, and any on an element, but not those behind its hull of competing phases."]}}